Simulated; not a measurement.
{"formula": "Ge4Se3S", "space_group": "Pmn2_1", "property": "vacancy", "of": {"defect": "Ge vacancy", "charge": 0}, "method": {"name": "r²SCAN supercell, relaxed in a fixed cell", "program": "dft", "known_error": "In 25 pure metals the vacancy's energy was 0.3 eV from the measured one on average and up to 1.1 eV off, and five vacancies other than O's in compounds with a gap were 0.2 to 1.1 eV too low; no alloy or metallic compound was checked, and of magnetic compounds only two oxides, whose O vacancies were 0.3 and 0.9 eV too high."}, "notes": ["Only the neutral defect was calculated, though in a crystal with a gap a charged one may cost less.", "An element's sites are numbered in the order in which the structure lists them."], "values": {"formation_energy_with_its_atom_put_in_its_element_eV": null, "element_as": null, "change_of_net_moment_muB": null}, "structure": {"cell": {"a": 11.241, "b": 5.733, "c": 5.728}, "sites": [["Ge", "2a", 0, 0.2075, 0], ["Ge", "2a", 0, 0.7789, 0.5245], ["Ge", "4b", 0.2488, 0.7232, 0.0049], ["Se", "2a", 0, 0.2253, 0.4562], ["Se", "4b", 0.2499, 0.2704, 0.9542], ["S", "2a", 0, 0.7882, 0.9498]], "relaxed_in": "r²SCAN", "starting_structure": "a calculated one from the Alexandria database"}, "ground_state": {"method": "r²SCAN", "program": "dft", "energy_above_hull_meV_per_atom": 94, "magnetic_order": "none"}, "notes_on_the_results": {"notes": ["Its energy isn't settled. The crystal itself has a lower form, into which the defect lets it relax. With the atom put back, the supercell of 64 atoms relaxes to 6 meV per atom under the crystal, or 0.40 eV in all. There Ge has moved furthest, by 0.18 Å, and to within 0.1 Å the space group is Pc. In a supercell of 64 atoms that repeats every 11.5 Å, the calculation gave 0.27 eV for the vacancy on Ge3, against Ge (space group Fd-3m). That is after 0.18 eV was taken off, by an estimate, for electrons or holes that crowd the bands. The vacancy is set against the supercell relaxed without it, which lies 0.40 eV under the undistorted crystal. A lone vacancy's energy in this crystal may be very different, so nothing here counts as a value. A learned potential (PET-OMat) gave DFT its first guess. 11 further starting structures for DFT had a new bond between two of the vacancy's anions. Those gave no clearly lower form.", "The remaining notes are on the crystal's structure and ground state.", "At its size, the gap in r²SCAN is typically 20 to 40% too narrow, by our tests, and can be under half the real one."]}, "run_times": {"this_property": ["The learned potential PET-OMat, relaxations of a supercell with a vacancy (63 atoms, 3 defect positions): 54 s on 16 vCPUs (AMD EPYC).", "r²SCAN relaxation in a fixed cell, 16 runs (4 k-points): from 35 s (63 atoms, 7 steps) to 65 s (63 atoms, 9 steps) on 16 vCPUs (AMD EPYC), summing to 12 min.", "r²SCAN single point, 35 runs: from 21 s (63 atoms, 4 k-points) to 86 s (63 atoms, 3×3×3 k-mesh) on 16 vCPUs (AMD EPYC), summing to 24 min.", "r²SCAN single point, 4 runs: from 14 s (16 atoms, 16 k-points) to 59 s (63 atoms, 4 k-points) on 4 vCPUs (AMD EPYC), summing to 2.7 min.", "Together these used 10 vCPU-hours.", "Its runs, timed or not, include those on the perfect crystal, but not any shared ones behind its element's energy."]}}